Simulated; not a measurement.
{"formula": "Tl2Te3O7", "space_group": "P-1", "property": "spin–orbit splittings at the band edges", "method": {"name": "r²SCAN with spin–orbit coupling", "program": "dft", "known_error": "In our tests on 11 semiconductors with no atom heavier than tellurium, r²SCAN's split-off energies were typically 5% under the measured ones (in Carrier and Wei, arXiv:cond-mat/0403409), while its gaps are usually too narrow, and its spin splittings have had only one test against measurement (Sakano et al., arXiv:1205.3005)."}, "notes": ["The bands, and so the gap, were made self-consistent with spin–orbit coupling, with no atom moved.", "The crystal has an inversion, which with time reversal keeps every level twofold, so no band's spins are split.", "Coordinates of k are in the reciprocal axes of the conventional cell.", "The remaining notes are on the crystal's structure and ground state.", "The gap in r²SCAN is typically 20 to 30% too narrow, by our tests."], "values": {"r²SCAN_gap_without_the_coupling_eV": 3.09, "r²SCAN_gap_with_the_coupling_eV": 3.0, "valence_top_at": "near k = (0.34, 0.3, 0.16)", "conduction_bottom_at": "zone-boundary point k = (0.5, 0, 0)", "valence_spin_splitting_meV": 0, "valence_spin_splitting_coefficient_α_eV_Å": 0, "conduction_spin_splitting_meV": 0, "conduction_spin_splitting_coefficient_α_eV_Å": 0}, "structure": {"cell": {"a": 6.881, "b": 7.507, "c": 10.036, "alpha": 92.34, "beta": 108.75, "gamma": 113.09}, "sites": [["Tl", "2i", 0.1132, 0.3522, 0.1719], ["Tl", "2i", 0.2964, 0.5448, 0.5661], ["Te", "2i", 0.1309, 0.8529, 0.232], ["Te", "2i", 0.264, 0.0134, 0.6638], ["Te", "2i", 0.4882, 0.7104, 0.9843], ["O", "2i", 0.0517, 0.9691, 0.3669], ["O", "2i", 0.1081, 0.7431, 0.6294], ["O", "2i", 0.1544, 0.647, 0.32], ["O", "2i", 0.2354, 0.6543, 0.032], ["O", "2i", 0.3242, 0.0334, 0.8673], ["O", "2i", 0.349, 0.4009, 0.8782], ["O", "2i", 0.4428, 0.0379, 0.3097]], "relaxed_in": "r²SCAN", "starting_structure": "a calculated one from the Materials Project"}, "ground_state": {"method": "r²SCAN", "program": "dft", "energy_above_hull_meV_per_atom": 0, "magnetic_order": "none"}, "notes_on_the_results": {"notes": ["Without the coupling, neither edge is a threefold level that lies clear of the other bands, so no split-off energy is given."]}, "run_times": {"this_property": ["r²SCAN+SOC single point with band energies (24 atoms, 24 k-points, with a search for the band edges over many further k-points): 40 s on 16 vCPUs (AMD EPYC)."]}}